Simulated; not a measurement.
{"formula": "KTbP2O7·2H2O", "space_group": "P2_1/c", "property": "band gap under pressure", "method": {"name": "r²SCAN, from cells of slightly less and more volume with the shape and atoms relaxed, at 0 K", "program": "our DFT code", "known_error": "In our tests of r²SCAN on nine mostly stiff crystals without moments, the gap's dE/d ln V was on average 1.0 eV from the measured one and its dE/dP 7 meV per GPa, though a soft crystal's error per GPa can be many times that; none of those tests used our PAW files with 4f in the core."}, "notes": ["With 4f held in the core, the band edges are those of the other electrons, and the real crystal may have a 4f level between them.", "The remaining notes are on the crystal's structure and ground state.", "Tb is calculated as trivalent, with its 4f electrons held in the core, so their moment and levels are left out. Its PAW file is pslibrary's, regenerated with an added f projector that was set by agreement with VASP.", "Tb's filled 4f level can really lie above the anions' bands, and narrow the gap greatly.", "The gap in r²SCAN is usually too narrow, unless a real 4f level lies inside it."], "caution": "Some of these results are doubtful; see the notes after them.", "values": {"gap_slope_with_pressure_meV_per_GPa": 84.5, "gap_slope_with_log_volume_eV": -3.8, "least_direct_gap_slope_with_log_volume_eV": -3.82, "hydrostatic_bulk_modulus_GPa": 45.0}, "structure": {"cell": {"a": 7.731, "b": 10.483, "c": 10.142, "beta": 92.96}, "sites": [["K", "4e", 0.2481, 0.2198, 0.3493], ["Tb", "4e", 0.2487, 0.6194, 0.1692], ["H", "4e", 0.0361, 0.1904, 0.0403], ["H", "4e", 0.2106, 0.494, 0.4547], ["H", "4e", 0.0769, 0.0764, 0.1314], ["H", "4e", 0.3443, -0.1082, 0.958], ["P", "4e", 0.1056, 0.605, 0.8335], ["P", "4e", 0.4671, 0.6519, 0.8755], ["O", "4e", -0.0052, 0.5122, 0.2131], ["O", "4e", 0.085, 0.7142, 0.7358], ["O", "4e", 0.0746, 0.6458, 0.9742], ["O", "4e", 0.1226, 0.124, 0.058], ["O", "4e", 0.2758, 0.5524, 0.4001], ["O", "4e", 0.3063, 0.5569, 0.8327], ["O", "4e", 0.3704, 0.0731, 0.6357], ["O", "4e", 0.4376, 0.694, 0.0159], ["O", "4e", 0.4576, 0.7375, 0.2796]], "relaxed_in": "r²SCAN", "starting_structure": "a calculated one from the Materials Project"}, "ground_state": {"method": "r²SCAN", "program": "our DFT code", "energy_above_hull_meV_per_atom": 22, "band_gap_eV": 5.75, "magnetic_order_without_4f_moments": "none"}, "notes_on_the_results": {"notes": ["With 2% less and more volume (steps of 0.02 in ln V), and the shape and atoms relaxed, the pressure changes by +0.93 and −0.87 GPa, which is a bulk modulus of 45.0 GPa. Each 1% of volume changes a by 0.37%, b by 0.37% and c by 0.24%, and the angles too.", "The r²SCAN gap changes by +75 meV when squeezed and by −77 meV when stretched, so dE/d ln V is −3.80 eV and dE/dP is 84.5 meV per GPa.", "The least direct gap changes by +75 meV when squeezed and by −78 meV when stretched, so its dE/d ln V is −3.82 eV and its dE/dP is 85.0 meV per GPa.", "Its elastic constants didn't settle whether the structure is mechanically stable, and these results are for it with its symmetry kept."]}, "run_times": {"this_property": ["Our DFT code, r²SCAN relaxation in a fixed cell, 7 runs (68 atoms, 54 k-points): from 56 s (4 steps) to 2.6 min (9 steps) on 16 vCPUs (Intel Xeon), summing to 13 min.", "Our DFT code, r²SCAN single point with band energies, 3 runs (68 atoms, bands at 23 k-points): from 20 s (16 k-points) to 23 s (12 k-points) on 16 vCPUs, summing to 63 s.", "Together these used 3.7 vCPU-hours."]}}